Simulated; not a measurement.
{"material": "P6₃/mmc Ru(0001) on C2/m Pt₃Si(110)", "family": "joints between two conductors", "design": {"substrate": "Pt3Si", "film": "Ru", "fit": 1}, "method": "One abrupt interface between two stoichiometric slabs in vacuum, at 0 K, with the film strained to the substrate. Indices are on the axes of each space group's standard setting. Each crystal was relaxed beforehand in r²SCAN+rVV10 in VASP. The learned potential PET-MAD ranked its faces and endings, and with D3 chose the arrangement, and but for magnetic metals and some other magnets set the film's thinning and inner displacements and each slab's far face, which DFT holds as they are. r²SCAN+rVV10 in our DFT code (PAW, 480 eV, dipole correction) relaxed up to 6 Å on each side of the interface, and the same atoms of each slab alone, for up to three pairs of endings. The values are those of the pair with the highest work of separation less the cost of its two cuts, which is the potential's less what the bare slabs gain in DFT.", "check_against_measurements": {"summary": "The works were compared with published values for 30 pairs. The 6 pairs of solid elements, whose values rest on estimated surface energies, were 0.27 J/m² off (root mean square), but the 24 of a metal on a carbide, nitride or boride, mostly measured as liquid drops and then raised by 28% (the median by which the solid metals' calculated surface energies exceed their liquids' measured surface tensions), were 1.3 J/m² too high on average, and their differences hardly beat predicting none (1.15 against 1.26 J/m²). The work functions of 41 faces, nearly all of elements, were 0.31 eV off, and 0.11 eV too low on average. Works between other compounds, and the distance, are unchecked. About a fifth of the library was added after this comparison: most of its magnets, ordered alloys and semimetals, every crystal of over 24 atoms, and those with Pr, Nd or a noble gas.", "properties": {"work of separation": {"bar": "missed, with an error in a change of 1.18 J/m², against a bar of 0.45 and 1.44 for predicting no change", "least_change_taken_as_resolved": "1.45 J/m²"}, "contact potential": {"bar": "missed, with an error in a change of 0.41 eV, against a bar of 0.30 and 0.82 for predicting no change", "least_change_taken_as_resolved": "0.45 eV"}}}, "warnings": ["Nothing tests how far the two crystals would react in time, or whether this interface could be grown. Other faces, endings or oxygen contents can give very different values."], "substrate": {"formula": "Pt3Si", "space_group": "C2/m", "lattice_lengths_A": [7.682, 7.844, 5.382], "face": "(110)", "cells_in_the_ending": 1, "outer_planes_before_relaxing": "Pt₂Si, Pt at 0.5 Å, Pt at 2.1 Å, Pt₂Si at 2.6 Å", "on_the_relaxed_bare_face": "each element's outermost atom lies at a depth of 0.0 Å for Si and 0.0 Å for Pt", "bare_work_function_eV": 5.5}, "film": {"formula": "Ru", "space_group": "P6_3/mmc", "lattice_lengths_A": [2.699, 2.699, 4.267], "face": "(0001)", "cells_in_the_ending": 1, "outer_planes_before_relaxing": "Ru, Ru at 2.1 Å", "note": "The lattice lengths are the unstrained crystal's, and the bare levels the strained film's.", "bare_work_function_eV": 5.06}, "fit": "4 cells of Ru(0001) on 1 of Pt₃Si(110), with [2-1-10] along [001], in 26.0 Å² and 48 atoms; the film is strained by +3.3% and −0.4% in the plane and −0.5% along its normal", "values": {"work_of_separation_J_per_m2": 4.62, "shortest_distance_across_A": 2.52, "contact_potential_eV": -0.44}, "standard_errors": {"work_of_separation_J_per_m2": 0.07, "shortest_distance_across_A": 0.02}, "definitions": {"work_of_separation_J_per_m2": "The energy to part the interface into two relaxed slabs, with the film still strained.", "shortest_distance_across_A": "The shortest distance between an atom of the substrate and one of the film.", "contact_potential_eV": "The film's work function less the substrate's, on the bare faces that join.", "standard_errors": "Rough allowances for tied endings, a field in a slab, charge in r²SCAN's bands or a semimetal's gap on the k-mesh. They aren't statistical, and leave out the method's own error."}, "search": ["the learned potential PET-MAD, with D3's dispersion, relaxed 32 placings of 2 pairs of endings, and has a work of separation of 4.64 J/m² for this one", "Pt₃Si ends, before relaxing and in one cell of its face, in Pt₂Si, Pt at 0.5 Å, Pt at 2.1 Å, Pt₂Si at 2.6 Å", "Ru ends, before relaxing and in one cell of its face, in Ru, Ru at 2.1 Å"], "other_endings": ["in the same DFT with Pt₃Si ending in Pt, Pt₂Si at 0.4 Å, Pt₂Si at 2.4 Å, Pt at 2.9 Å, which ranks 0.09 J/m² behind: contact potential −0.44 eV and work of separation 4.48 J/m², with a bare work function of 5.50 eV for Pt₃Si and Ru–Si nearest across (its joined cell's furthest atom, of Si, moved 0.38 Å)", "another pair of endings ties with the first, in this ranking or in the potential's alone, so its values could have come first"], "bonding": "shortest distance across 2.52 Å (Ru–Si, the film's atom first); contacts within 1.17 times their covalent radii and 0.7 Å of both atoms' shortest: Ru–Si 11.6 per nm² at 2.52–2.62 Å, Ru–Pt 34.7 per nm² at 2.65–3.05 Å", "structure": {"cell_A": [[5.382, 0.0, 0.0], [-2.621, 4.823, 0.0], [0.0, 0.0, 38.4]], "symbols": "Si Pt Pt Pt Pt Pt Pt Si Si Pt Pt Pt Pt Pt Pt Si Si Pt Pt Pt Pt Pt Pt Si Ru Ru Ru Ru Ru Ru Ru Ru Ru Ru Ru Ru Ru Ru Ru Ru Ru Ru Ru Ru Ru Ru Ru Ru", "substrate_atoms": 24, "positions_from_the_learned_potential_A": [[1.6, 2.65, 7.12], [-0.7, 2.63, 7.11], [2.68, 4.75, 7.27], [2.62, 0.52, 7.35], [2.88, 2.8, 9.23], [0.17, 3.5, 9.6], [0.92, 0.82, 9.7], [4.0, 0.71, 9.34], [-0.95, 4.21, 11.57], [2.09, 4.2, 11.59], [2.83, 1.53, 11.64], [0.14, 2.1, 12.05], [0.14, 4.44, 13.72], [0.06, 0.22, 14.14], [3.61, 2.36, 14.19], [1.29, 2.33, 14.12], [4.34, 0.97, 16.23], [2.02, 0.92, 16.07], [0.17, 3.05, 16.13], [2.89, 3.73, 16.62], [0.11, 1.26, 18.38], [2.78, 1.73, 18.55], [0.95, 3.9, 18.59], [-1.44, 3.9, 18.85], [-0.05, 1.55, 31.29], [1.3, 2.37, 29.25], [-0.05, 1.56, 27.11], [1.3, 2.38, 25.01], [-0.03, 1.53, 22.89], [1.3, 2.37, 20.83], [2.64, 1.55, 31.29], [3.99, 2.37, 29.25], [2.64, 1.56, 27.11], [4.01, 2.38, 25.01], [2.66, 1.6, 22.9], [4.05, 2.34, 20.81], [-1.36, 3.96, 31.29], [-0.01, 4.78, 29.25], [-1.36, 3.97, 27.11], [-0.02, 4.79, 25.0], [-1.38, 3.96, 22.85], [2.57, 0.06, 20.83], [1.33, 3.96, 31.29], [2.68, 4.78, 29.25], [1.33, 3.97, 27.11], [2.68, 4.78, 25.01], [1.31, 3.97, 22.88], [2.61, 4.75, 20.76]], "relaxed_positions_A": [[1.6, 2.65, 7.12], [-0.7, 2.63, 7.11], [2.68, 4.75, 7.27], [2.62, 0.52, 7.35], [2.88, 2.8, 9.23], [0.17, 3.5, 9.6], [0.92, 0.82, 9.7], [4.0, 0.71, 9.34], [-0.95, 4.21, 11.57], [2.09, 4.2, 11.59], [2.83, 1.53, 11.64], [0.14, 2.1, 12.05], [0.14, 4.44, 13.72], [0.07, 0.2, 14.14], [3.61, 2.34, 14.19], [1.28, 2.32, 14.13], [4.35, 0.96, 16.22], [2.01, 0.92, 16.09], [0.16, 3.05, 16.15], [2.89, 3.71, 16.63], [0.08, 1.28, 18.39], [2.75, 1.74, 18.58], [0.96, 3.93, 18.61], [-1.44, 3.93, 18.85], [-0.08, 1.57, 31.29], [1.27, 2.39, 29.25], [-0.08, 1.58, 27.11], [1.28, 2.39, 25.01], [-0.06, 1.57, 22.89], [1.28, 2.38, 20.85], [2.61, 1.57, 31.29], [3.96, 2.39, 29.25], [2.61, 1.58, 27.11], [3.98, 2.4, 25.0], [2.62, 1.62, 22.9], [4.0, 2.37, 20.84], [-1.39, 3.98, 31.29], [-0.04, 4.8, 29.25], [-1.39, 3.99, 27.11], [-0.04, 4.81, 24.99], [-1.41, 4.0, 22.87], [2.56, 0.06, 20.86], [1.3, 3.98, 31.29], [2.65, 4.8, 29.25], [1.3, 3.99, 27.11], [2.66, 4.8, 24.99], [1.28, 3.98, 22.88], [2.6, 4.79, 20.8]], "largest_force_eV_per_A": 0.043}, "run_times": ["structure search with the learned potential PET-MAD and D3 (48 atoms): 122 s on 16 vCPUs (AMD EPYC).", "r²SCAN+rVV10 relaxation of a slab in our DFT code, 5 runs (24 to 48 atoms): 37 to 120 s each on 16 vCPUs (AMD EPYC, Intel Xeon).", "r²SCAN+rVV10 single point of a slab in our DFT code, 5 runs (24 to 48 atoms): 29 to 116 s each on 16 vCPUs (AMD EPYC, Intel Xeon)."]}